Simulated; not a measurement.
{"material": "amorphous Be₀.₅Hf₀.₅O₁.₂₉N₀.₁₄ on 4H-SiC", "family": "amorphous insulators on GaN and silicon carbide", "design": {"channel": "4H-SiC", "host": "Be", "guest": "Hf", "share": 0.5, "nitrogen": 0.1}, "what": "one periodic stack of amorphous Be₀.₅Hf₀.₅O₁.₂₉N₀.₁₄ and 4H-SiC(0001), with two interfaces", "formula": "Be23Hf23C120H24N8O69Si120", "method": "Quenched from the melt with the learned potential PET-MAD, and partly relaxed in r²SCAN with the channel's inner planes held. The barriers use this stack's line-up, HSE06 edges for the channel, and dielectric-dependent PBE0 edges for the vibrating glass. The channel is two mirrored halves, whose backs are capped with hydrogen and face each other across a gap.", "check_against_measurements": {"summary": "Barriers for holes were compared with 18 photoemission values from three groups, mostly of simple oxides on GaN. A change of insulator within one group's values was 0.63 eV off, against 1.03 eV for predicting no change, but among the metal oxides alone it was hardly better than predicting no change. Barriers for electrons failed the same check (1.6 eV off, no better than no change), and oxynitrides, the interface's own dipole and the other properties are unchecked.", "properties": {"barrier for holes": {"bar": "missed, with an error in a change of 0.63 eV, where 0.5 was allowed and predicting no change gives 1.03", "least_change_taken_as_resolved": "0.65 eV"}}, "failed": {"barrier for electrons": "an error in a change of 1.63 eV, against a bar of 0.50 and 1.60 for predicting no change"}}, "known_limit": "Against 12 measured cases on GaN and SiC, ten of this method's conduction edges were within about 0.8 eV, as often high as low. MgO's was about 3 eV too low, and that of an oxide of Al and Ti 1.5 eV too high. So a change in the barrier for electrons between insulators was no better than predicting none.", "caveats": ["By our own rule, a cell is partly crystallised if its cations' strongest Bragg peak is over half a perfect crystal's. Glassy ones have 0.15 to 0.4 of it, and some lie between.", "The hybrid's gaps of these glasses can miss those of real films by about 2 eV either way. Silica's is 9.9 eV against a measured 8.9 (Afanas'ev and Stesmans, 2000), and MgO's barriers on GaN are 2.3 eV for holes and 0.1 for electrons, against a measured 1.2 and 2.8 (Supardan and colleagues, 2019)."], "against_photoemission": "This very pair wasn't compared. In the check's Al₂Hf₂O₇ on 4H-SiC, the insulator's conduction edge over the channel's valence edge is 0.24 eV below one group's measured value, and the barrier for holes is 1.01 eV above one group's measured value. In the check's HfO₂ on 4H-SiC, the insulator's conduction edge over the channel's valence edge is 0.23 eV above one group's measured value, and the barrier for holes is 0.57 eV above one group's measured value. Nitrogen moves the valence edge, and this design may miss by another amount.", "quench_ps": 14.1, "partly_crystallised": false, "strongest_bragg_peak_of_the_cations": 0.166, "barriers_ev": {"electrons": 0.74, "holes": 1.871}, "r2scan_gap_at_one_k_point_ev": 2.186, "largest_force_left_ev_angstrom": 0.116, "structure_from_learned_potential": {"lattice_angstrom": [[9.228, 5.328, 0.0], [-9.228, 5.328, 0.0], [0.0, 0.0, 44.165]], "sites_fractional": [["Si", 0.9954, 0.4984, 0.6167], ["Si", 0.1671, 0.8336, 0.62], ["Si", 0.9973, 0.9987, 0.622], ["Si", 0.1655, 0.3362, 0.6196], ["Si", 0.3267, 0.6593, 0.6217], ["Si", 0.3388, 0.1682, 0.6201], ["Si", 0.495, 0.4956, 0.6197], ["Si", 0.6613, 0.8232, 0.6214], ["Si", 0.5066, 0.9999, 0.6207], ["Si", 0.6664, 0.3354, 0.6201], ["Si", 0.8327, 0.6667, 0.6211], ["Si", 0.8364, 0.167, 0.6193], ["C", 0.1656, 0.6664, 0.6061], ["C", 0.337, 0.0004, 0.6065], ["C", 0.1673, 0.1663, 0.6082], ["C", 0.3326, 0.4995, 0.6052], ["C", 0.4965, 0.8283, 0.6077], ["C", 0.5009, 0.3332, 0.6055], ["C", 0.6644, 0.6612, 0.6061], ["C", 0.83, 0.9962, 0.6071], ["C", 0.6696, 0.1688, 0.6066], ["C", 0.8303, 0.5004, 0.6055], ["C", 1.0, 0.8344, 0.607], ["C", 0.9993, 0.3319, 0.6045], ["Si", 0.1672, 0.6671, 0.5633], ["Si", 0.3341, 0.0002, 0.5636], ["Si", 0.1666, 0.1664, 0.5641], ["Si", 0.3334, 0.5004, 0.5631], ["Si", 0.4991, 0.832, 0.5641], ["Si", 0.5003, 0.3334, 0.5631], ["Si", 0.6661, 0.6656, 0.5636], ["Si", 0.8326, 0.9989, 0.5639], ["Si", 0.6671, 0.1671, 0.5635], ["Si", 0.8322, 0.5003, 0.563], ["Si", 0.9997, 0.8337, 0.5639], ["Si", 1.0, 0.3328, 0.5625], ["C", 0.1667, 0.5, 0.5494], ["C", 0.3333, 0.8333, 0.5494], ["C", 0.1667, 1.0, 0.5494], ["C", 0.3333, 0.3333, 0.5494], ["C", 0.5, 0.6667, 0.5494], ["C", 0.5, 0.1667, 0.5494], ["C", 0.6667, 0.5, 0.5494], ["C", 0.8333, 0.8333, 0.5494], ["C", 0.6667, 1.0, 0.5494], ["C", 0.8333, 0.3333, 0.5494], ["C", 0.0, 0.6667, 0.5494], ["C", 0.0, 0.1667, 0.5494], ["Si", 0.1667, 0.5, 0.5065], ["Si", 0.3333, 0.8333, 0.5065], ["Si", 0.1667, 1.0, 0.5065], ["Si", 0.3333, 0.3333, 0.5065], ["Si", 0.5, 0.6667, 0.5065], ["Si", 0.5, 0.1667, 0.5065], ["Si", 0.6667, 0.5, 0.5065], ["Si", 0.8333, 0.8333, 0.5065], ["Si", 0.6667, 1.0, 0.5065], ["Si", 0.8333, 0.3333, 0.5065], ["Si", 0.0, 0.6667, 0.5065], ["Si", 0.0, 0.1667, 0.5065], ["C", 0.1667, 0.6667, 0.4922], ["C", 0.3333, 0.0, 0.4922], ["C", 0.1667, 0.1667, 0.4922], ["C", 0.3333, 0.5, 0.4922], ["C", 0.5, 0.8333, 0.4922], ["C", 0.5, 0.3333, 0.4922], ["C", 0.6667, 0.6667, 0.4922], ["C", 0.8333, 0.0, 0.4922], ["C", 0.6667, 0.1667, 0.4922], ["C", 0.8333, 0.5, 0.4922], ["C", 0.0, 0.8333, 0.4922], ["C", 0.0, 0.3333, 0.4922], ["Si", 0.1667, 0.6667, 0.4495], ["Si", 0.3333, 0.0, 0.4495], ["Si", 0.1667, 0.1667, 0.4495], ["Si", 0.3333, 0.5, 0.4495], ["Si", 0.5, 0.8333, 0.4495], ["Si", 0.5, 0.3333, 0.4495], ["Si", 0.6667, 0.6667, 0.4495], ["Si", 0.8333, 0.0, 0.4495], ["Si", 0.6667, 0.1667, 0.4495], ["Si", 0.8333, 0.5, 0.4495], ["Si", 0.0, 0.8333, 0.4495], ["Si", 0.0, 0.3333, 0.4495], ["C", 1.0, 0.5, 0.4353], ["C", 0.1667, 0.8333, 0.4353], ["C", 0.0, 0.0, 0.4353], ["C", 0.1667, 0.3333, 0.4353], ["C", 0.3333, 0.6667, 0.4353], ["C", 0.3333, 0.1667, 0.4353], ["C", 0.5, 0.5, 0.4353], ["C", 0.6667, 0.8333, 0.4353], ["C", 0.5, 1.0, 0.4353], ["C", 0.6667, 0.3333, 0.4353], ["C", 0.8333, 0.6667, 0.4353], ["C", 0.8333, 0.1667, 0.4353], ["Si", 1.0, 0.5, 0.3925], ["Si", 0.1667, 0.8333, 0.3925], ["Si", 0.0, 0.0, 0.3925], ["Si", 0.1667, 0.3333, 0.3925], ["Si", 0.3333, 0.6667, 0.3925], ["Si", 0.3333, 0.1667, 0.3925], ["Si", 0.5, 0.5, 0.3925], ["Si", 0.6667, 0.8333, 0.3925], ["Si", 0.5, 1.0, 0.3925], ["Si", 0.6667, 0.3333, 0.3925], ["Si", 0.8333, 0.6667, 0.3925], ["Si", 0.8333, 0.1667, 0.3925], ["C", 0.1667, 0.6667, 0.3782], ["C", 0.3333, 0.0, 0.3782], ["C", 0.1667, 0.1667, 0.3782], ["C", 0.3333, 0.5, 0.3782], ["C", 0.5, 0.8333, 0.3782], ["C", 0.5, 0.3333, 0.3782], ["C", 0.6667, 0.6667, 0.3782], ["C", 0.8333, 0.0, 0.3782], ["C", 0.6667, 0.1667, 0.3782], ["C", 0.8333, 0.5, 0.3782], ["C", 0.0, 0.8333, 0.3782], ["C", 0.0, 0.3333, 0.3782], ["H", 0.1667, 0.6667, 0.3539], ["H", 0.3333, 0.0, 0.3539], ["H", 0.1667, 0.1667, 0.3539], ["H", 0.3333, 0.5, 0.3539], ["H", 0.5, 0.8333, 0.3539], ["H", 0.5, 0.3333, 0.3539], ["H", 0.6667, 0.6667, 0.3539], ["H", 0.8333, 0.0, 0.3539], ["H", 0.6667, 0.1667, 0.3539], ["H", 0.8333, 0.5, 0.3539], ["H", 0.0, 0.8333, 0.3539], ["H", 0.0, 0.3333, 0.3539], ["Si", 0.9979, 0.5016, 0.0005], ["Si", 0.1654, 0.838, 0.9989], ["Si", 0.9998, 0.0044, 0.9993], ["Si", 0.1706, 0.3409, 0.9991], ["Si", 0.3326, 0.6711, 0.0028], ["Si", 0.3333, 0.1718, 0.9998], ["Si", 0.5, 0.5032, 0.0003], ["Si", 0.6597, 0.8329, 0.9979], ["Si", 0.4994, 0.0043, 0.0001], ["Si", 0.6672, 0.3376, 0.9998], ["Si", 0.8371, 0.6719, 0.9983], ["Si", 0.8314, 0.1694, 0.9993], ["C", 0.1641, 0.6702, 0.014], ["C", 0.3323, 0.0034, 0.0136], ["C", 0.167, 0.1714, 0.0139], ["C", 0.3346, 0.5041, 0.0154], ["C", 0.4999, 0.8384, 0.0147], ["C", 0.5001, 0.3367, 0.0139], ["C", 0.6682, 0.6708, 0.0128], ["C", 0.8289, 0.0005, 0.0125], ["C", 0.6666, 0.1699, 0.014], ["C", 0.8331, 0.5038, 0.0141], ["C", 0.0009, 0.8382, 0.0138], ["C", 0.9993, 0.3349, 0.0137], ["Si", 0.1658, 0.6673, 0.0571], ["Si", 0.3329, 0.0004, 0.0567], ["Si", 0.1668, 0.1675, 0.0567], ["Si", 0.3334, 0.5001, 0.0574], ["Si", 0.5008, 0.8345, 0.0572], ["Si", 0.5, 0.3339, 0.0569], ["Si", 0.6673, 0.6679, 0.0563], ["Si", 0.8322, 0.9998, 0.0563], ["Si", 0.6668, 0.1672, 0.0569], ["Si", 0.8333, 0.5008, 0.0568], ["Si", 0.0002, 0.8342, 0.0566], ["Si", 0.9997, 0.3332, 0.0567], ["C", 0.1667, 0.5, 0.0711], ["C", 0.3333, 0.8333, 0.0711], ["C", 0.1667, 1.0, 0.0711], ["C", 0.3333, 0.3333, 0.0711], ["C", 0.5, 0.6667, 0.0711], ["C", 0.5, 0.1667, 0.0711], ["C", 0.6667, 0.5, 0.0711], ["C", 0.8333, 0.8333, 0.0711], ["C", 0.6667, 1.0, 0.0711], ["C", 0.8333, 0.3333, 0.0711], ["C", 0.0, 0.6667, 0.0711], ["C", 0.0, 0.1667, 0.0711], ["Si", 0.1667, 0.5, 0.114], ["Si", 0.3333, 0.8333, 0.114], ["Si", 0.1667, 1.0, 0.114], ["Si", 0.3333, 0.3333, 0.114], ["Si", 0.5, 0.6667, 0.114], ["Si", 0.5, 0.1667, 0.114], ["Si", 0.6667, 0.5, 0.114], ["Si", 0.8333, 0.8333, 0.114], ["Si", 0.6667, 1.0, 0.114], ["Si", 0.8333, 0.3333, 0.114], ["Si", 0.0, 0.6667, 0.114], ["Si", 0.0, 0.1667, 0.114], ["C", 0.1667, 0.6667, 0.1283], ["C", 0.3333, 0.0, 0.1283], ["C", 0.1667, 0.1667, 0.1283], ["C", 0.3333, 0.5, 0.1283], ["C", 0.5, 0.8333, 0.1283], ["C", 0.5, 0.3333, 0.1283], ["C", 0.6667, 0.6667, 0.1283], ["C", 0.8333, 0.0, 0.1283], ["C", 0.6667, 0.1667, 0.1283], ["C", 0.8333, 0.5, 0.1283], ["C", 0.0, 0.8333, 0.1283], ["C", 0.0, 0.3333, 0.1283], ["Si", 0.1667, 0.6667, 0.171], ["Si", 0.3333, 0.0, 0.171], ["Si", 0.1667, 0.1667, 0.171], ["Si", 0.3333, 0.5, 0.171], ["Si", 0.5, 0.8333, 0.171], ["Si", 0.5, 0.3333, 0.171], ["Si", 0.6667, 0.6667, 0.171], ["Si", 0.8333, 0.0, 0.171], ["Si", 0.6667, 0.1667, 0.171], ["Si", 0.8333, 0.5, 0.171], ["Si", 0.0, 0.8333, 0.171], ["Si", 0.0, 0.3333, 0.171], ["C", 1.0, 0.5, 0.1852], ["C", 0.1667, 0.8333, 0.1852], ["C", 0.0, 0.0, 0.1852], ["C", 0.1667, 0.3333, 0.1852], ["C", 0.3333, 0.6667, 0.1852], ["C", 0.3333, 0.1667, 0.1852], ["C", 0.5, 0.5, 0.1852], ["C", 0.6667, 0.8333, 0.1852], ["C", 0.5, 1.0, 0.1852], ["C", 0.6667, 0.3333, 0.1852], ["C", 0.8333, 0.6667, 0.1852], ["C", 0.8333, 0.1667, 0.1852], ["Si", 1.0, 0.5, 0.228], ["Si", 0.1667, 0.8333, 0.228], ["Si", 0.0, 0.0, 0.228], ["Si", 0.1667, 0.3333, 0.228], ["Si", 0.3333, 0.6667, 0.228], ["Si", 0.3333, 0.1667, 0.228], ["Si", 0.5, 0.5, 0.228], ["Si", 0.6667, 0.8333, 0.228], ["Si", 0.5, 1.0, 0.228], ["Si", 0.6667, 0.3333, 0.228], ["Si", 0.8333, 0.6667, 0.228], ["Si", 0.8333, 0.1667, 0.228], ["C", 0.1667, 0.6667, 0.2423], ["C", 0.3333, 0.0, 0.2423], ["C", 0.1667, 0.1667, 0.2423], ["C", 0.3333, 0.5, 0.2423], ["C", 0.5, 0.8333, 0.2423], ["C", 0.5, 0.3333, 0.2423], ["C", 0.6667, 0.6667, 0.2423], ["C", 0.8333, 0.0, 0.2423], ["C", 0.6667, 0.1667, 0.2423], ["C", 0.8333, 0.5, 0.2423], ["C", 0.0, 0.8333, 0.2423], ["C", 0.0, 0.3333, 0.2423], ["H", 0.1667, 0.6667, 0.2665], ["H", 0.3333, 0.0, 0.2665], ["H", 0.1667, 0.1667, 0.2665], ["H", 0.3333, 0.5, 0.2665], ["H", 0.5, 0.8333, 0.2665], ["H", 0.5, 0.3333, 0.2665], ["H", 0.6667, 0.6667, 0.2665], ["H", 0.8333, 0.0, 0.2665], ["H", 0.6667, 0.1667, 0.2665], ["H", 0.8333, 0.5, 0.2665], ["H", 0.0, 0.8333, 0.2665], ["H", 0.0, 0.3333, 0.2665], ["Hf", 0.8992, 0.0785, 0.7408], ["N", 0.9588, 0.9119, 0.7253], ["O", 0.1682, 0.8447, 0.9612], ["O", 0.2223, 0.5533, 0.7927], ["Hf", 0.3436, 0.9903, 0.6812], ["O", 0.1202, 0.651, 0.91], ["O", 0.0476, 0.345, 0.7507], ["O", 0.8292, 0.1723, 0.9608], ["O", 0.1489, 0.9217, 0.9056], ["O", 0.474, 0.2334, 0.7592], ["Hf", 0.3694, 0.3366, 0.9283], ["Be", 0.0979, 0.0557, 0.7078], ["N", 0.9659, 0.1055, 0.7852], ["N", 0.8633, 0.7708, 0.8931], ["Hf", 0.724, 0.5618, 0.8765], ["O", 0.3398, 0.9037, 0.7623], ["Be", 0.9258, 0.0982, 0.6769], ["O", 0.164, 0.3605, 0.6562], ["Be", 0.1284, 0.496, 0.6691], ["O", 0.4965, 0.0079, 0.9626], ["O", 0.5215, 0.0096, 0.6579], ["O", 0.3994, 0.8586, 0.7074], ["O", 0.3933, 0.433, 0.7608], ["Be", 0.3248, 0.476, 0.6719], ["O", 0.5443, 0.1549, 0.7103], ["Be", 0.5815, 0.227, 0.8906], ["O", 0.6036, 0.6463, 0.844], ["O", 0.1451, 0.6967, 0.7321], ["N", 0.2459, 0.0492, 0.7147], ["O", 0.6747, 0.3385, 0.9631], ["Be", 0.4024, 0.1816, 0.7257], ["O", 0.7848, 0.4312, 0.7197], ["Be", 0.5891, 0.5767, 0.8117], ["O", 0.6873, 0.9199, 0.8121], ["Hf", 0.2116, 0.6293, 0.8333], ["Hf", 0.117, 0.8719, 0.7439], ["O", 0.1267, 0.9476, 0.784], ["O", 0.1343, 0.759, 0.8232], ["O", 0.8259, 0.51, 0.9089], ["Be", 0.3586, 0.5299, 0.7834], ["O", 0.4854, 0.3486, 0.7095], ["O", 0.2959, 0.4478, 0.7069], ["O", 0.5984, 0.448, 0.8001], ["Be", 0.4742, 0.6487, 0.9518], ["O", 0.0075, 0.3579, 0.9097], ["O", 0.2971, 0.6189, 0.6585], ["Hf", 0.9577, 0.748, 0.8082], ["O", 0.8493, 0.2138, 0.8243], ["O", 0.2153, 0.3324, 0.812], ["O", 0.666, 0.3436, 0.6581], ["Be", 0.4885, 0.3393, 0.6724], ["O", 0.6531, 0.3372, 0.8629], ["Be", 0.3111, 0.7978, 0.7363], ["O", 0.339, 0.6705, 0.9657], ["O", 0.997, 0.4577, 0.846], ["Hf", 0.0208, 0.18, 0.9367], ["O", 0.8582, 0.681, 0.9619], ["Hf", 0.608, 0.9736, 0.9259], ["Hf", 0.1353, 0.1088, 0.8119], ["Be", 0.4049, 0.4308, 0.726], ["O", 0.4434, 0.2024, 0.9086], ["O", 0.5206, 0.4822, 0.8931], ["O", 0.8352, 0.6738, 0.6579], ["O", 0.4252, 0.7502, 0.8432], ["Hf", 0.986, 0.7214, 0.9254], ["O", 0.371, 0.179, 0.6575], ["Be", 0.0605, 0.4225, 0.8761], ["O", 0.9546, 0.9171, 0.8298], ["O", 0.999, 0.4993, 0.9628], ["O", 0.793, 0.803, 0.7807], ["O", 0.6124, 0.8139, 0.8982], ["Be", 0.2038, 0.3359, 0.8485], ["O", 0.6642, 0.9333, 0.7505], ["Be", 0.7087, 0.0757, 0.8162], ["Hf", 0.0272, 0.3246, 0.7965], ["Hf", 0.0411, 0.0072, 0.8847], ["O", 0.7837, 0.9784, 0.6964], ["O", 0.9823, 0.0022, 0.6594], ["O", 0.4913, 0.5104, 0.963], ["Hf", 0.831, 0.3343, 0.6839], ["O", 0.6511, 0.7934, 0.6573], ["Be", 0.6476, 0.8186, 0.7781], ["O", 0.333, 0.141, 0.819], ["Be", 0.616, 0.3243, 0.7219], ["O", 0.8543, 0.1815, 0.6573], ["O", 0.3408, 0.1772, 0.9622], ["Be", 0.7712, 0.8492, 0.9015], ["N", 0.6809, 0.1694, 0.9065], ["O", 0.4639, 0.4645, 0.657], ["O", 0.6232, 0.8143, 0.9604], ["Be", 0.1271, 0.358, 0.7166], ["N", 0.178, 0.3529, 0.9604], ["Hf", 0.4201, 0.0746, 0.7902], ["O", 0.4155, 0.9065, 0.91], ["O", 0.1811, 0.8467, 0.657], ["Be", 0.8498, 0.943, 0.8041], ["Be", 0.558, 0.7634, 0.8252], ["O", 0.0525, 0.1792, 0.7062], ["O", 0.3749, 0.5676, 0.9212], ["Be", 0.8186, 0.7442, 0.7487], ["Hf", 0.1767, 0.5365, 0.9352], ["O", 0.11, 0.1691, 0.8536], ["Hf", 0.7757, 0.3641, 0.827], ["N", 0.1775, 0.1932, 0.9096], ["N", 0.2325, 0.482, 0.8652], ["O", 0.6072, 0.138, 0.8092], ["Hf", 0.4514, 0.6244, 0.8785], ["O", 0.83, 0.5822, 0.8351], ["O", 0.8758, 0.0176, 0.9053], ["O", 0.9998, 0.0157, 0.9626], ["O", 0.9039, 0.4299, 0.786], ["O", 0.5158, 0.6649, 0.7932], ["Hf", 0.3308, 0.0074, 0.9318], ["Hf", 0.6151, 0.9979, 0.7117], ["Hf", 0.7929, 0.7885, 0.6883], ["O", 0.9296, 0.6792, 0.7616], ["O", 0.7013, 0.6697, 0.7234], ["O", 0.043, 0.4393, 0.7015], ["Hf", 0.9723, 0.5039, 0.744], ["Be", 0.4886, 0.3763, 0.7755], ["O", 0.8012, 0.1929, 0.7194], ["Hf", 0.8099, 0.3364, 0.9324], ["O", 0.9874, 0.4874, 0.6537]]}, "structure_after_r2scan": {"lattice_angstrom": [[9.228, 5.328, 0.0], [-9.228, 5.328, 0.0], [0.0, 0.0, 44.165]], "sites_fractional": [["Si", 0.9963, 0.4987, 0.6169], ["Si", 0.166, 0.8322, 0.6204], ["Si", 0.9958, 0.9967, 0.6224], ["Si", 0.165, 0.3359, 0.62], ["Si", 0.3271, 0.6592, 0.6219], ["Si", 0.3368, 0.167, 0.6206], ["Si", 0.4943, 0.4943, 0.6203], ["Si", 0.6602, 0.8227, 0.6219], ["Si", 0.506, 0.9998, 0.6214], ["Si", 0.6684, 0.3328, 0.6204], ["Si", 0.8319, 0.6651, 0.6216], ["Si", 0.8361, 0.165, 0.6193], ["C", 0.166, 0.6662, 0.6061], ["C", 0.3361, 0.9998, 0.6071], ["C", 0.1659, 0.1654, 0.6086], ["C", 0.3326, 0.4989, 0.6054], ["C", 0.4962, 0.8285, 0.608], ["C", 0.5011, 0.3319, 0.6064], ["C", 0.6635, 0.6603, 0.6066], ["C", 0.8295, 0.9946, 0.6071], ["C", 0.6691, 0.1661, 0.6065], ["C", 0.8308, 0.4999, 0.6056], ["C", 0.9993, 0.8331, 0.6073], ["C", 0.9989, 0.3315, 0.6047], ["Si", 0.1672, 0.6671, 0.5633], ["Si", 0.3341, 0.0001, 0.5638], ["Si", 0.1663, 0.1662, 0.5642], ["Si", 0.3336, 0.5003, 0.5633], ["Si", 0.4989, 0.8319, 0.5643], ["Si", 0.5005, 0.3334, 0.5635], ["Si", 0.6658, 0.6652, 0.5638], ["Si", 0.8323, 0.9985, 0.5639], ["Si", 0.6671, 0.1665, 0.5635], ["Si", 0.8323, 0.5002, 0.5632], ["Si", 0.9996, 0.8334, 0.564], ["Si", 0.9998, 0.3327, 0.5627], ["C", 0.1667, 0.5, 0.5494], ["C", 0.3333, 0.8333, 0.5494], ["C", 0.1667, 1.0, 0.5494], ["C", 0.3333, 0.3333, 0.5494], ["C", 0.5, 0.6667, 0.5494], ["C", 0.5, 0.1667, 0.5494], ["C", 0.6667, 0.5, 0.5494], ["C", 0.8333, 0.8333, 0.5494], ["C", 0.6667, 1.0, 0.5494], ["C", 0.8333, 0.3333, 0.5494], ["C", 0.0, 0.6667, 0.5494], ["C", 0.0, 0.1667, 0.5494], ["Si", 0.1667, 0.5, 0.5065], ["Si", 0.3333, 0.8333, 0.5065], ["Si", 0.1667, 1.0, 0.5065], ["Si", 0.3333, 0.3333, 0.5065], ["Si", 0.5, 0.6667, 0.5065], ["Si", 0.5, 0.1667, 0.5065], ["Si", 0.6667, 0.5, 0.5065], ["Si", 0.8333, 0.8333, 0.5065], ["Si", 0.6667, 1.0, 0.5065], ["Si", 0.8333, 0.3333, 0.5065], ["Si", 0.0, 0.6667, 0.5065], ["Si", 0.0, 0.1667, 0.5065], ["C", 0.1667, 0.6667, 0.4922], ["C", 0.3333, 0.0, 0.4922], ["C", 0.1667, 0.1667, 0.4922], ["C", 0.3333, 0.5, 0.4922], ["C", 0.5, 0.8333, 0.4922], ["C", 0.5, 0.3333, 0.4922], ["C", 0.6667, 0.6667, 0.4922], ["C", 0.8333, 0.0, 0.4922], ["C", 0.6667, 0.1667, 0.4922], ["C", 0.8333, 0.5, 0.4922], ["C", 0.0, 0.8333, 0.4922], ["C", 0.0, 0.3333, 0.4922], ["Si", 0.1667, 0.6667, 0.4495], ["Si", 0.3333, 0.0, 0.4495], ["Si", 0.1667, 0.1667, 0.4495], ["Si", 0.3333, 0.5, 0.4495], ["Si", 0.5, 0.8333, 0.4495], ["Si", 0.5, 0.3333, 0.4495], ["Si", 0.6667, 0.6667, 0.4495], ["Si", 0.8333, 0.0, 0.4495], ["Si", 0.6667, 0.1667, 0.4495], ["Si", 0.8333, 0.5, 0.4495], ["Si", 0.0, 0.8333, 0.4495], ["Si", 0.0, 0.3333, 0.4495], ["C", 1.0, 0.5, 0.4353], ["C", 0.1667, 0.8333, 0.4353], ["C", 0.0, 0.0, 0.4353], ["C", 0.1667, 0.3333, 0.4353], ["C", 0.3333, 0.6667, 0.4353], ["C", 0.3333, 0.1667, 0.4353], ["C", 0.5, 0.5, 0.4353], ["C", 0.6667, 0.8333, 0.4353], ["C", 0.5, 1.0, 0.4353], ["C", 0.6667, 0.3333, 0.4353], ["C", 0.8333, 0.6667, 0.4353], ["C", 0.8333, 0.1667, 0.4353], ["Si", 1.0, 0.5, 0.3925], ["Si", 0.1667, 0.8333, 0.3925], ["Si", 0.0, 0.0, 0.3925], ["Si", 0.1667, 0.3333, 0.3925], ["Si", 0.3333, 0.6667, 0.3925], ["Si", 0.3333, 0.1667, 0.3925], ["Si", 0.5, 0.5, 0.3925], ["Si", 0.6667, 0.8333, 0.3925], ["Si", 0.5, 1.0, 0.3925], ["Si", 0.6667, 0.3333, 0.3925], ["Si", 0.8333, 0.6667, 0.3925], ["Si", 0.8333, 0.1667, 0.3925], ["C", 0.1667, 0.6667, 0.3782], ["C", 0.3333, 0.0, 0.3782], ["C", 0.1667, 0.1667, 0.3782], ["C", 0.3333, 0.5, 0.3782], ["C", 0.5, 0.8333, 0.3782], ["C", 0.5, 0.3333, 0.3782], ["C", 0.6667, 0.6667, 0.3782], ["C", 0.8333, 0.0, 0.3782], ["C", 0.6667, 0.1667, 0.3782], ["C", 0.8333, 0.5, 0.3782], ["C", 0.0, 0.8333, 0.3782], ["C", 0.0, 0.3333, 0.3782], ["H", 0.1667, 0.6667, 0.3539], ["H", 0.3333, 0.0, 0.3539], ["H", 0.1667, 0.1667, 0.3539], ["H", 0.3333, 0.5, 0.3539], ["H", 0.5, 0.8333, 0.3539], ["H", 0.5, 0.3333, 0.3539], ["H", 0.6667, 0.6667, 0.3539], ["H", 0.8333, 0.0, 0.3539], ["H", 0.6667, 0.1667, 0.3539], ["H", 0.8333, 0.5, 0.3539], ["H", 0.0, 0.8333, 0.3539], ["H", 0.0, 0.3333, 0.3539], ["Si", 0.9995, 0.5001, 0.0003], ["Si", 0.1659, 0.8355, 0.9992], ["Si", 0.0002, 0.0019, 0.9998], ["Si", 0.1711, 0.3377, 0.999], ["Si", 0.3328, 0.6682, 0.0027], ["Si", 0.3339, 0.1689, 0.0001], ["Si", 0.5007, 0.5006, 0.0007], ["Si", 0.6602, 0.8303, 0.9983], ["Si", 0.4996, 0.0016, 0.0003], ["Si", 0.6684, 0.3352, 0.9998], ["Si", 0.8378, 0.6696, 0.9984], ["Si", 0.8325, 0.1673, 0.9996], ["C", 0.1649, 0.6682, 0.0141], ["C", 0.3329, 0.0013, 0.0137], ["C", 0.1677, 0.169, 0.014], ["C", 0.3349, 0.5017, 0.0154], ["C", 0.4998, 0.8358, 0.0148], ["C", 0.5011, 0.3344, 0.0139], ["C", 0.669, 0.6685, 0.0129], ["C", 0.8296, 0.9985, 0.0128], ["C", 0.6671, 0.1675, 0.014], ["C", 0.8343, 0.502, 0.014], ["C", 0.0011, 0.836, 0.0139], ["C", 0.0004, 0.3334, 0.0137], ["Si", 0.1658, 0.667, 0.057], ["Si", 0.3328, 1.0, 0.0567], ["Si", 0.167, 0.1672, 0.0567], ["Si", 0.3333, 0.4996, 0.0574], ["Si", 0.5005, 0.8341, 0.0572], ["Si", 0.5002, 0.3335, 0.0568], ["Si", 0.6675, 0.6674, 0.0563], ["Si", 0.8319, 0.9992, 0.0563], ["Si", 0.6669, 0.1667, 0.0568], ["Si", 0.8335, 0.5004, 0.0567], ["Si", 0.0003, 0.8338, 0.0566], ["Si", 1.0, 0.333, 0.0566], ["C", 0.1667, 0.5, 0.0711], ["C", 0.3333, 0.8333, 0.0711], ["C", 0.1667, 1.0, 0.0711], ["C", 0.3333, 0.3333, 0.0711], ["C", 0.5, 0.6667, 0.0711], ["C", 0.5, 0.1667, 0.0711], ["C", 0.6667, 0.5, 0.0711], ["C", 0.8333, 0.8333, 0.0711], ["C", 0.6667, 1.0, 0.0711], ["C", 0.8333, 0.3333, 0.0711], ["C", 0.0, 0.6667, 0.0711], ["C", 0.0, 0.1667, 0.0711], ["Si", 0.1667, 0.5, 0.114], ["Si", 0.3333, 0.8333, 0.114], ["Si", 0.1667, 1.0, 0.114], ["Si", 0.3333, 0.3333, 0.114], ["Si", 0.5, 0.6667, 0.114], ["Si", 0.5, 0.1667, 0.114], ["Si", 0.6667, 0.5, 0.114], ["Si", 0.8333, 0.8333, 0.114], ["Si", 0.6667, 1.0, 0.114], ["Si", 0.8333, 0.3333, 0.114], ["Si", 0.0, 0.6667, 0.114], ["Si", 0.0, 0.1667, 0.114], ["C", 0.1667, 0.6667, 0.1283], ["C", 0.3333, 0.0, 0.1283], ["C", 0.1667, 0.1667, 0.1283], ["C", 0.3333, 0.5, 0.1283], ["C", 0.5, 0.8333, 0.1283], ["C", 0.5, 0.3333, 0.1283], ["C", 0.6667, 0.6667, 0.1283], ["C", 0.8333, 0.0, 0.1283], ["C", 0.6667, 0.1667, 0.1283], ["C", 0.8333, 0.5, 0.1283], ["C", 0.0, 0.8333, 0.1283], ["C", 0.0, 0.3333, 0.1283], ["Si", 0.1667, 0.6667, 0.171], ["Si", 0.3333, 0.0, 0.171], ["Si", 0.1667, 0.1667, 0.171], ["Si", 0.3333, 0.5, 0.171], ["Si", 0.5, 0.8333, 0.171], ["Si", 0.5, 0.3333, 0.171], ["Si", 0.6667, 0.6667, 0.171], ["Si", 0.8333, 0.0, 0.171], ["Si", 0.6667, 0.1667, 0.171], ["Si", 0.8333, 0.5, 0.171], ["Si", 0.0, 0.8333, 0.171], ["Si", 0.0, 0.3333, 0.171], ["C", 1.0, 0.5, 0.1852], ["C", 0.1667, 0.8333, 0.1852], ["C", 0.0, 0.0, 0.1852], ["C", 0.1667, 0.3333, 0.1852], ["C", 0.3333, 0.6667, 0.1852], ["C", 0.3333, 0.1667, 0.1852], ["C", 0.5, 0.5, 0.1852], ["C", 0.6667, 0.8333, 0.1852], ["C", 0.5, 1.0, 0.1852], ["C", 0.6667, 0.3333, 0.1852], ["C", 0.8333, 0.6667, 0.1852], ["C", 0.8333, 0.1667, 0.1852], ["Si", 1.0, 0.5, 0.228], ["Si", 0.1667, 0.8333, 0.228], ["Si", 0.0, 0.0, 0.228], ["Si", 0.1667, 0.3333, 0.228], ["Si", 0.3333, 0.6667, 0.228], ["Si", 0.3333, 0.1667, 0.228], ["Si", 0.5, 0.5, 0.228], ["Si", 0.6667, 0.8333, 0.228], ["Si", 0.5, 1.0, 0.228], ["Si", 0.6667, 0.3333, 0.228], ["Si", 0.8333, 0.6667, 0.228], ["Si", 0.8333, 0.1667, 0.228], ["C", 0.1667, 0.6667, 0.2423], ["C", 0.3333, 0.0, 0.2423], ["C", 0.1667, 0.1667, 0.2423], ["C", 0.3333, 0.5, 0.2423], ["C", 0.5, 0.8333, 0.2423], ["C", 0.5, 0.3333, 0.2423], ["C", 0.6667, 0.6667, 0.2423], ["C", 0.8333, 0.0, 0.2423], ["C", 0.6667, 0.1667, 0.2423], ["C", 0.8333, 0.5, 0.2423], ["C", 0.0, 0.8333, 0.2423], ["C", 0.0, 0.3333, 0.2423], ["H", 0.1667, 0.6667, 0.2665], ["H", 0.3333, 0.0, 0.2665], ["H", 0.1667, 0.1667, 0.2665], ["H", 0.3333, 0.5, 0.2665], ["H", 0.5, 0.8333, 0.2665], ["H", 0.5, 0.3333, 0.2665], ["H", 0.6667, 0.6667, 0.2665], ["H", 0.8333, 0.0, 0.2665], ["H", 0.6667, 0.1667, 0.2665], ["H", 0.8333, 0.5, 0.2665], ["H", 0.0, 0.8333, 0.2665], ["H", 0.0, 0.3333, 0.2665], ["Hf", 0.898, 0.0818, 0.742], ["N", 0.9519, 0.9085, 0.7271], ["O", 0.1692, 0.8408, 0.9615], ["O", 0.2219, 0.5514, 0.7929], ["Hf", 0.3385, 0.9847, 0.6818], ["O", 0.1202, 0.6435, 0.9094], ["O", 0.0404, 0.3382, 0.7518], ["O", 0.8328, 0.17, 0.9611], ["O", 0.1472, 0.9133, 0.9061], ["O", 0.4115, 0.1913, 0.766], ["Hf", 0.3708, 0.3301, 0.9285], ["Be", 0.0921, 0.0488, 0.7091], ["N", 0.9529, 0.1005, 0.7871], ["N", 0.864, 0.7612, 0.8926], ["Hf", 0.7271, 0.5531, 0.8762], ["O", 0.3204, 0.8816, 0.7628], ["Be", 0.922, 0.0919, 0.6776], ["O", 0.1648, 0.3623, 0.6566], ["Be", 0.1303, 0.4974, 0.6694], ["O", 0.4955, 0.0024, 0.9629], ["O", 0.5183, 0.0109, 0.6587], ["O", 0.3959, 0.8553, 0.7082], ["O", 0.3851, 0.4254, 0.7619], ["Be", 0.3239, 0.4827, 0.6724], ["O", 0.5329, 0.1489, 0.7145], ["Be", 0.5809, 0.217, 0.8905], ["O", 0.6045, 0.6373, 0.8428], ["O", 0.1335, 0.6859, 0.7307], ["N", 0.2382, 0.0389, 0.7153], ["O", 0.6784, 0.3347, 0.9632], ["Be", 0.3937, 0.1622, 0.7304], ["O", 0.7809, 0.4262, 0.7177], ["Be", 0.5858, 0.5669, 0.8107], ["O", 0.6798, 0.912, 0.8126], ["Hf", 0.2141, 0.6239, 0.8337], ["Hf", 0.11, 0.8623, 0.7441], ["O", 0.1258, 0.9473, 0.7843], ["O", 0.1385, 0.7581, 0.8226], ["O", 0.8264, 0.5024, 0.9087], ["Be", 0.3544, 0.5276, 0.7832], ["O", 0.474, 0.3404, 0.7114], ["O", 0.296, 0.4484, 0.7075], ["O", 0.5828, 0.4242, 0.8007], ["Be", 0.4754, 0.6431, 0.9522], ["O", 0.008, 0.3499, 0.9094], ["O", 0.2985, 0.621, 0.6589], ["Hf", 0.9554, 0.743, 0.8088], ["O", 0.8166, 0.2076, 0.8217], ["O", 0.2111, 0.3281, 0.8131], ["O", 0.6797, 0.3342, 0.6577], ["Be", 0.4419, 0.3279, 0.6756], ["O", 0.6492, 0.325, 0.8621], ["Be", 0.299, 0.7845, 0.7357], ["O", 0.3374, 0.6635, 0.9657], ["O", 0.0144, 0.4392, 0.8426], ["Hf", 0.021, 0.1733, 0.9365], ["O", 0.8594, 0.677, 0.962], ["Hf", 0.6052, 0.9646, 0.926], ["Hf", 0.1257, 0.108, 0.8134], ["Be", 0.4015, 0.4285, 0.7274], ["O", 0.4466, 0.1973, 0.9091], ["O", 0.526, 0.4764, 0.8931], ["O", 0.8316, 0.6707, 0.6584], ["O", 0.4271, 0.7431, 0.8436], ["Hf", 0.9874, 0.7137, 0.9256], ["O", 0.3615, 0.1764, 0.6586], ["Be", 0.0638, 0.4105, 0.8755], ["O", 0.9507, 0.9108, 0.8306], ["O", 0.0046, 0.4982, 0.9625], ["O", 0.7895, 0.7961, 0.7821], ["O", 0.6155, 0.8081, 0.8982], ["Be", 0.2007, 0.3323, 0.8494], ["O", 0.6624, 0.9307, 0.7516], ["Be", 0.6833, 0.0615, 0.8151], ["Hf", 0.0118, 0.3213, 0.7995], ["Hf", 0.043, 0.001, 0.8841], ["O", 0.7808, 0.9771, 0.6975], ["O", 0.9771, 0.9959, 0.66], ["O", 0.4929, 0.5061, 0.9634], ["Hf", 0.8391, 0.3327, 0.6826], ["O", 0.6481, 0.7937, 0.658], ["Be", 0.6453, 0.8137, 0.7787], ["O", 0.2981, 0.1009, 0.8286], ["Be", 0.6129, 0.3227, 0.7155], ["O", 0.8559, 0.1769, 0.6573], ["O", 0.3414, 0.1723, 0.9625], ["Be", 0.7733, 0.8417, 0.9011], ["N", 0.6809, 0.1619, 0.9071], ["O", 0.4577, 0.4637, 0.658], ["O", 0.623, 0.8102, 0.9609], ["Be", 0.126, 0.3544, 0.7172], ["N", 0.1785, 0.3464, 0.9601], ["Hf", 0.3666, 0.0288, 0.7959], ["O", 0.414, 0.8997, 0.9101], ["O", 0.1782, 0.8429, 0.6574], ["Be", 0.843, 0.9375, 0.8053], ["Be", 0.557, 0.7538, 0.8254], ["O", 0.0517, 0.1762, 0.7069], ["O", 0.3823, 0.5663, 0.9215], ["Be", 0.8169, 0.7459, 0.749], ["Hf", 0.1803, 0.5301, 0.9342], ["O", 0.0873, 0.1678, 0.8542], ["Hf", 0.726, 0.343, 0.8211], ["N", 0.18, 0.1852, 0.9095], ["N", 0.2394, 0.4791, 0.8673], ["O", 0.569, 0.111, 0.8091], ["Hf", 0.4569, 0.6173, 0.8788], ["O", 0.8245, 0.5688, 0.8331], ["O", 0.8795, 0.0079, 0.9056], ["O", 0.0001, 0.0132, 0.9632], ["O", 0.8907, 0.4229, 0.7853], ["O", 0.5138, 0.6564, 0.793], ["Hf", 0.3302, 0.0019, 0.932], ["Hf", 0.6114, 0.9952, 0.7133], ["Hf", 0.7892, 0.7867, 0.6886], ["O", 0.9246, 0.6742, 0.7624], ["O", 0.6965, 0.669, 0.7239], ["O", 0.0458, 0.4357, 0.7017], ["Hf", 0.9634, 0.4934, 0.7436], ["Be", 0.4603, 0.3489, 0.7773], ["O", 0.7969, 0.1917, 0.7197], ["Hf", 0.8119, 0.3302, 0.9324], ["O", 0.9929, 0.4913, 0.6539]]}, "definitions": "The barrier for holes is the channel's valence edge less the insulator's, and that for electrons is the insulator's conduction edge less the channel's. By our own rule, the glass's valence edge passes over one filled level for every 20 anions, which in oxides usually puts it 0.2 to 0.7 eV under the highest, and with nitrogen can put it further. Its conduction edge passes over up to as many empty levels that are spread over fewer than ten atoms.", "run_times": ["r²SCAN and HSE06 on the channel's crystal (8 atoms): 8 s on 16 vCPUs (Intel Xeon).", "melt, quench and vibrations of the glass with PET-MAD, 6 runs (117 atoms): 2,008 to 2,180 s each on 4 vCPUs (AMD EPYC, Intel Xeon).", "r²SCAN relaxation of the glass in the DFT code, 6 runs (117 atoms): 238 to 533 s each on 16 vCPUs (Intel Xeon).", "levels of the glass in the DFT code, once with HSE06 and twice with dielectric-dependent PBE0, 6 runs (117 atoms): 568 to 757 s each on 16 vCPUs (Intel Xeon).", "melt and quench of the insulator on the channel with PET-MAD, 10 runs (291 atoms): 993 to 1,577 s each on 16 vCPUs (AMD EPYC).", "r²SCAN relaxation of the stack in the DFT code, 10 runs (387 atoms): 249 to 673 s each on 16 vCPUs (Intel Xeon)."]}